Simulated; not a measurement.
{"formula": "Na4Sr2GeP4", "space_group": "Cc", "property": "relaxed structure and formation energy", "method": {"name": "r²SCAN+rVV10", "program": "dft"}, "notes": ["A learned potential took the relaxation's first steps, and DFT finished it. No distortion of lower symmetry was looked for, except any that an order of spins or orbitals brings, so the crystal may be unstable against one.", "The hull is built from a list of measured and predicted phases of these elements, in the same method. Most of those were relaxed by a learned potential and then loosely by DFT, which in a few left the potential's cell as it was.", "A label such as Na1 counts that element's sites, in the structure's order.", "Our list of phases has no other structure of this formula, so none was compared."], "caution": "Some of these results are doubtful; see the notes after them.", "values": {"formation_energy_eV_per_atom": -0.77, "energy_above_hull_meV_per_atom": 0, "cohesive_energy_eV_per_atom": 3.19, "band_gap_eV": 0.9, "gap_is_direct": true, "least_direct_gap_eV": 0.9, "density_g_per_cm3": 2.83, "volume_Å3_per_atom": 24.7, "magnetic_order": "none", "dimensions_of_bonding": 3, "is_polar": true, "nearest_neighbours_Å": {"Ge–P": 2.34, "Na–P": 2.85, "Sr–P": 3.05}, "neighbours": {"Na1 and Na4": "4 P at 2.85 to 3.10 Å [NaP₄, with angles of 76 to 141°]", "Na2": "4 P at 2.85 to 3.07 Å [NaP₄, with angles of 81 to 134°]", "Na3": "6 P at 3.04 to 3.53 Å, 1 Ge at 3.20 Å and 4 Na at 3.25 to 3.62 Å [NaP₆ octahedron, uneven bonds, angles 69 to 102°]", "Sr1 and Sr2": "6 P at 3.05 to 3.48 Å, 1 Ge at 3.22 Å and 2 Na at 3.37 to 3.41 Å [SrP₆ octahedron, uneven bonds, angles 70 to 102°]", "Ge": "4 P at 2.34 to 2.42 Å [GeP₄ tetrahedron, angles 104 to 114°]", "P1 and P2": "1 Ge at 2.37 to 2.42 Å, 4 Na at 2.89 to 3.26 Å and 3 Sr at 3.05 to 3.22 Å", "P3": "1 Ge at 2.34 Å, 5 Na at 2.85 to 3.24 Å and 2 Sr at 3.05 and 3.14 Å", "P4": "1 Ge at 2.38 Å, 5 Na (4 at 3.04 to 3.10 and 1 at 3.53 Å) and 4 Sr at 3.06 to 3.48 Å"}, "shortest_distances_of_other_pairs_Å": {"Sr–Sr": 3.72}, "lowest_mixture_of_other_formulas": [{"formula": "Na8GeP4", "space_group": "Fd-3m", "share_of_atoms": 0.591, "formation_energy_eV_per_atom": -0.486, "structure_is_by_analogy": true}, {"formula": "Sr4GeP4", "space_group": "P-43n", "share_of_atoms": 0.409, "formation_energy_eV_per_atom": -1.164, "structure_is_from": "the Materials Project"}], "energy_above_that_mixture_meV_per_atom": -7}, "structure": {"cell": {"a": 9.296, "b": 16.093, "c": 7.266, "beta": 90.8}, "sites": [["Na", "4a", 0, 0.0709, 0], ["Na", "4a", 0.0849, 0.4235, 0.5362], ["Na", "4a", 0.0866, 0.2353, 0.6991], ["Na", "4a", 0.301, 0.3544, 0.0238], ["Sr", "4a", 0.0056, 0.2604, 0.1966], ["Sr", "4a", 0.2892, 0.0252, 0.6933], ["Ge", "4a", 0.3004, 0.1676, 0.312], ["P", "4a", 0.006, 0.4054, 0.9198], ["P", "4a", 0.0837, 0.0968, 0.4041], ["P", "4a", 0.2908, 0.3056, 0.4118], ["P", "4a", 0.2931, 0.1629, 0.9843]], "relaxed_in": "r²SCAN+rVV10", "before_relaxation": {"source": "a guess, made by putting other elements into another crystal's structure, and relaxing or resizing it with learned potentials", "space_group": "Cc", "cell": {"a": 9.347, "b": 16.192, "c": 7.3, "beta": 90.77}, "sites": [["Na", "4a", 0, 0.0718, 0], ["Na", "4a", 0.0823, 0.4222, 0.5363], ["Na", "4a", 0.0866, 0.2351, 0.6986], ["Na", "4a", 0.3006, 0.3536, 0.0237], ["Sr", "4a", 0.0029, 0.261, 0.1964], ["Sr", "4a", 0.2878, 0.0261, 0.6937], ["Ge", "4a", 0.2992, 0.1676, 0.3101], ["P", "4a", 0.0032, 0.4053, 0.918], ["P", "4a", 0.0838, 0.0969, 0.4006], ["P", "4a", 0.2891, 0.305, 0.4095], ["P", "4a", 0.2919, 0.1631, 0.9837]]}}, "notes_on_the_results": {"notes": ["Through its 4 to 6 P, each Na shares faces with 0 to 2 Na, 1 to 2 Sr and 0 to 1 Ge, edges with 0 to 2 Na, 1 to 4 Sr and 1 Ge, and corners with 9 to 12 Na (Na–P–Na 86 to 152°), 4 to 7 Sr and 1 to 2 Ge. Through its 6 P, Sr1 shares faces with 4 Na and 1 Ge, edges with 4 Na, 2 Sr and 1 Ge, and corners with 8 Na, 8 Sr (Sr–P–Sr 128 to 143°) and 1 Ge. Through its 6 P, Sr2 shares faces with 2 Na, 2 Sr and 1 Ge, edges with 4 Na, 2 Sr and 1 Ge, and corners with 12 Na, 4 Sr (Sr–P–Sr 129 to 143°) and 1 Ge. Through its 4 P, Ge shares faces with 1 Na and 2 Sr, edges with 4 Na and 2 Sr, and corners with 7 Na and 2 Sr.", "The formation energy is relative to bcc Na, fcc Sr (ferromagnetic in r²SCAN+rVV10, unlike the real metal; the moments lower that metal by about 8 meV per Sr atom), diamond Ge and black P (measured enthalpies usually start from red P or else from white P, which lies higher).", "The relaxed crystal is itself among the listed phases, one built by analogy with a form of Na₄Sr₂SiP₄.", "No moments survive from a start with parallel spins.", "The band gap is direct, at Γ.", "At its size, the gap in r²SCAN+rVV10 is typically 20 to 40% too narrow, by our tests, and can be under half the real one."], "on_the_method": {"known_error": "On compounds with a large volume per atom in our tests, it missed measured formation enthalpies by 0.06 eV per atom and volumes by 1.7% on average. Its competing phases and elements may have used any of our builds. Put on one zero, their energies agreed within 0.13 meV per atom in nine of ten, but about one magnetic run in fifty ended in another state."}}, "run_times": {"relaxation_and_ground_state": ["The learned potential PET-MAD, first guess at the structure, which DFT may not use (22 atoms): 19 s on 4 vCPUs (Intel Xeon).", "r²SCAN+rVV10 single point, 2 runs (22 atoms): 10 s (80 k-points) and 17 s (24 k-points, spin-polarised) on 16 vCPUs.", "r²SCAN+rVV10 relaxation (22 atoms, 36 k-points, 5 steps): 25 s on 16 vCPUs (Intel Xeon).", "r²SCAN+rVV10 single point with band energies, 2 runs (22 atoms, 48 k-points): 17 s (bands at 5 k-points) and 41 s (bands at 92 k-points) on 16 vCPUs (Intel Xeon).", "Together these used 31 vCPU-minutes."]}}